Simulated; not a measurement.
{"formula": "YbZrAs2", "space_group": "R-3m", "property": "orbital make-up of the electronic states", "method": {"name": "r²SCAN, with Löwdin's projections of the states", "program": "our DFT code", "known_error": "In our tests on 61 crystals, our DFT code and VASP agreed within 0.05 eV on a centre and 1 point on a share nine times in ten, but another choice of orbitals often changes a share by 10 to 60% of itself, and typically moves a centre by 0.1 eV, or by 0.3 for an early metal's d and 0.7 for a metal's p."}, "notes": ["Our DFT code projects the states on free atoms' orbitals, made orthogonal by Löwdin's method, and our own script averages over energy, so counts and shares are approximate.", "A shell's centre is the mean energy of the middle 80% of its filled states, over all its element's atoms, and its marks are the means around their 10% and 90% points. Its count includes its share of the bonds, so a formally empty shell has one too.", "Energies are from the Fermi level, and states are counted down to −12 eV, or −17 for Yb 5d, Zr 4d, As 4s and As 4p. A shell may have gaps between its marks, so its centre is a mean and needn't be a level. Weight in a distant band can pull a mark far out, and the centre too.", "Densities of states are of both spins, and are converged to about 5%, except beside narrow peaks and in dips. Those at the Fermi level are averaged over about 0.1 eV, so beside a steep edge they take in its tail.", "The rest of the states lies in shells that aren't named, such as most elements' outer s, or in no orbital, as between the atoms. Most metals' empty p shells aren't projected on, so their neighbours' counts and shares take in part of that weight.", "The d shell of Yb is wide enough to take in part of the neighbours' states, so its weight in the filled states and at the Fermi level can be too high.", "These states are calculated without spin–orbit coupling, which would split Yb 4f.", "The remaining notes are on the crystal's structure and ground state.", "r²SCAN binds trivalent Yb too weakly, by about 0.6 eV for each Yb atom beyond its usual error, and divalent YbCl₂ by 0.4, in our tests against measurement. It also puts Yb's filled 4f levels too high, which narrows the gap of a compound of divalent Yb or closes it."], "values": {"filled_shells": {"Yb 5d": {"electrons_per_atom": 2.0, "centre_eV": null, "lower_mark_eV": null, "upper_mark_eV": -1.2}, "Yb 4f": {"electrons_per_atom": 13.7, "centre_eV": -0.3, "lower_mark_eV": -0.4, "upper_mark_eV": -0.2}, "Zr 4d": {"electrons_per_atom": 2.8, "centre_eV": null, "lower_mark_eV": null, "upper_mark_eV": -0.8}, "As 4s": {"electrons_per_atom": 1.4, "centre_eV": -10.95, "lower_mark_eV": -11.5, "upper_mark_eV": -9.9}, "As 4p": {"electrons_per_atom": 3.8, "centre_eV": -2.91, "lower_mark_eV": -4.4, "upper_mark_eV": -1.5}}, "states_at_the_fermi_level_per_eV_per_atom": 0.38, "mean_states_per_eV_per_atom_in_ranges_from_the_fermi_level": {"−1.5 to 0 eV": 2.46, "−0.3 to 0 eV": null, "0 to 0.3 eV": 0.26, "0 to 1.5 eV": 0.41}, "shares_at_the_fermi_level_percent": {"Yb 4f": 64, "As 4p": 15, "Zr 4d": 13, "Yb 5d": 6, "the rest": 1}, "states_at_the_fermi_level_per_eV_per_atom_of_its_element": {"Yb 5d": 0.088, "Yb 4f": 0.99, "Zr 4d": 0.21, "As 4s": 0.001, "As 4p": 0.12}}, "structure": {"cell": {"a": 3.94, "c": 19.704}, "sites": [["Yb", "3a", 0, 0, 0], ["Zr", "3b", 0, 0, 0.5], ["As", "6c", 0, 0, 0.2454]], "relaxed_in": "r²SCAN", "starting_structure": "a guess, made by putting other elements into another crystal's structure, and relaxing or resizing it with learned potentials"}, "ground_state": {"method": "r²SCAN", "program": "our DFT code", "energy_above_hull_meV_per_atom": 0, "magnetic_order": "none"}, "notes_on_the_results": {"notes": ["Part of Yb 5d lies far down, among the s bands, which pull its lower mark down to −11.0 eV, and can pull its centre too, which comes out at −4.39 eV, so neither is given as a value.", "Part of Zr 4d lies far down, among the s bands, which pull its lower mark down to −7.5 eV, and can pull its centre too, which comes out at −2.91 eV, so neither is given as a value.", "No value is given for the mean density of states from −0.3 to 0 eV, since the k-mesh may be too coarse for it.", "Within 1.5 eV of the Fermi level the density of states, per eV and atom and averaged over about 0.1 eV, is highest (15.22) at −0.30 eV. It stays above half of that from −0.42 to −0.18 eV. Within 1.5 eV of the Fermi level it is lowest (0.12) at −0.75 eV."]}, "run_times": {"this_property": ["Our DFT code, r²SCAN single point with density of states (4 atoms, 11×11×11 k-mesh, 20×20×20 k-mesh for the density of states): 11 s on 16 vCPUs (AMD EPYC)."]}}